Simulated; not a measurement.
{"formula": "Rh2Pt9Au", "space_group": "P4/mmm", "property": "magnetic ordering temperature, exchange couplings and magnons", "method": {"name": "r²SCAN linear response, with a classical Monte Carlo", "program": "The DFT code and UppASD 6.0.2"}, "notes": ["The spins are turned slightly, with all the electrons free to relax, and the energy is mapped on E = −Σ J e·e over pairs of unit vectors, so a positive J favours parallel spins.", "The Curie–Weiss temperature is much rougher than an ordering temperature, and can have the wrong sign where couplings compete.", "A coupling's neighbours are the number of such pairs that an atom of its first site has, on average.", "An element's sites are numbered as they come in the structure.", "The values leave out spin–orbit coupling.", "The remaining notes are on the crystal's structure and ground state.", "The magnetic orders were compared without spin–orbit coupling, which is strong on Rh, and can change which is lowest.", "r²SCAN can give a metal moments that are too large, or that the real one lacks, and can choose the wrong order."], "caution": "Some of these results are doubtful; see the notes after them.", "structure": {"cell": {"a": 3.934, "c": 11.857}, "sites": [["Rh", "2g", 0, 0, 0.3341], ["Pt", "1c", 0.5, 0.5, 0], ["Pt", "2e", 0, 0.5, 0.5], ["Pt", "2h", 0.5, 0.5, 0.3364], ["Pt", "4i", 0, 0.5, 0.1725], ["Au", "1a", 0, 0, 0]], "relaxed_in": "r²SCAN", "starting_structure": "a calculated one from the Alexandria database"}, "values": {"curie_temperature_K": 492, "mean_field_temperature_K": 759, "curie_weiss_temperature_K": 528, "model_keeps_the_order": true, "magnon_bandwidth_meV": 1100, "mean_spins_with_what_they_induce_μB": {"Rh": 1.27, "Pt1": 0.35, "Pt2": 0.56, "Pt3": 0.52, "Pt4": 0.42}, "chief_couplings": [{"pair": "Rh–Pt4", "distance_Å": 2.75, "neighbours": 4, "J_meV": 24.9}, {"pair": "Pt2–Pt3", "distance_Å": 2.76, "neighbours": 4, "J_meV": 15.4}, {"pair": "Pt3–Pt4", "distance_Å": 2.77, "neighbours": 4, "J_meV": 11.6}, {"pair": "Rh–Pt2", "distance_Å": 2.78, "neighbours": 4, "J_meV": 19.5}, {"pair": "Rh–Pt3", "distance_Å": 2.78, "neighbours": 4, "J_meV": 18.6}, {"pair": "Pt2–Pt2", "distance_Å": 2.78, "neighbours": 4, "J_meV": 17.3}, {"pair": "Pt1–Pt4", "distance_Å": 2.84, "neighbours": 8, "J_meV": 9.2}, {"pair": "Rh–Rh", "distance_Å": 5.56, "neighbours": 4, "J_meV": -12.7}, {"pair": "Rh–Rh", "distance_Å": 5.56, "neighbours": 4, "J_meV": -3.1}]}, "ground_state": {"method": "r²SCAN", "program": "dft", "energy_above_hull_meV_per_atom": 28, "magnetic_order": "ferromagnetic"}, "notes_on_the_results": {"notes": ["In this calculation it is a metal.", "All of one atom's couplings add up to: Rh +217, Pt1 +89.3, Pt2 +243, Pt3 +196, Pt4 +132 meV. The model fades them out between 12 and 24 Å, and each sum is of the faded ones, though the chief couplings are given whole.", "In the model this order is stable against every small turn, so no spiral, canting or other order lies lower. But the DFT code, with all the couplings that its k-mesh gives and none faded out, warned that the order is unstable. So it is doubtful that the order holds, though the model keeps it.", "Near its ordering temperature its more weakly coupled spins have lost most of their order, which loosens the ties among the rest. So that temperature is from a second Monte Carlo, on a larger sample that is shaped for the stiffness left there. It is only an estimate, and may be the temperature at which the order spreads across one of that sample's layers. Pairs with the small moments of Pt1, Pt2, Pt3 and Pt4 carry 93% of the couplings. Such moments change their size as they turn, which the model leaves out, so the temperatures are rough. Couplings that oppose this order cancel 37% of those that favour it. The Monte Carlo's figure is sensitive to errors in that share.", "The magnons are from linear spin-wave theory without anisotropy, and the stiffness D of ħω = Dq² is 274 meV Å², the geometric mean of three principal values that run from 87 to 490. That is an exchange stiffness A of 4.0 pJ/m. But the long waves depend too much on distant couplings for that to be given as a value. The higher magnons would be broadened by the electrons' spin flips.", "The response is on a k-mesh of 486 points, with a smearing of 0.1 eV.", "A metal's distant couplings converge slowly. In our test on 142 metals of up to 16 atoms, by the force theorem, a k-mesh 1.5 times as fine, with the couplings faded out by 36 Å, changed the mean-field temperature by a median 1%. It changed those stiffnesses and magnon speeds that we would give as values by a median 3%, and one in ten by over 14%, and it reversed the order's stability against small turns in 9 of the metals.", "The remaining notes are on the crystal's structure and ground state.", "Spin–orbit coupling takes the ground state's largest spin moment from 1.17 to 0.77 μB."]}, "run_times": {"this_property": ["r²SCAN single point (12 atoms, 100 k-points, spin-polarised, light settings): 15 s on 4 vCPUs (Intel Xeon).", "r²SCAN single point with exchange couplings (12 atoms, 486 k-points, spin-polarised): 7.4 min on 16 vCPUs (Intel Xeon).", "UppASD, classical Heisenberg Monte Carlo temperature scan with the model's ground state and spin waves (11 spins and 19,130 couplings per cell, supercells of some thousands of spins): 30 min on 4 vCPUs (AMD EPYC).", "UppASD, classical Heisenberg Monte Carlo temperature scan on a larger sample (a supercell of some tens of thousands of spins): 54 min on 16 vCPUs (AMD EPYC).", "Together these used 18 vCPU-hours."]}}